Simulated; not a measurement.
{"formula": "SrPdP6", "space_group": "C2/m", "property": "relaxed structure and formation energy", "method": {"name": "r²SCAN", "program": "dft", "known_error": "On compounds other than oxides and halides in our tests, it missed measured formation enthalpies by 0.06 eV per atom and volumes by 1.6% on average. Its competing phases and elements may have used any of our builds. Put on one zero, their energies agreed within 0.13 meV per atom in nine of ten, but about one magnetic run in fifty ended in another state."}, "notes": ["A learned potential took the relaxation's first steps, and DFT finished it. No distortion of lower symmetry was looked for, except any that an order of spins or orbitals brings, so the crystal may be unstable against one.", "The hull is built from a list of measured and predicted phases of these elements, in the same method. Most of those were relaxed by a learned potential and then loosely by DFT, which in a few left the potential's cell as it was.", "In our tests the cohesive energies of 22 transition metals missed by 0.4 eV per atom on average, and a compound carries its elements' errors in proportion.", "A label such as P1 counts that element's sites, in the structure's order.", "The formation energy is relative to fcc Sr (ferromagnetic in r²SCAN, unlike the real metal; the moments lower that metal by about 8 meV per Sr atom), fcc Pd (ferromagnetic in r²SCAN, unlike the real metal; the moments lower that metal by about 10 meV per Pd atom) and black P (measured enthalpies usually start from red P or else from white P, which lies higher).", "Our list of phases has no other structure of this formula, so none was compared."], "caution": "Some of these results are doubtful; see the notes after them.", "values": {"formation_energy_eV_per_atom": -0.467, "energy_above_hull_meV_per_atom": 120, "cohesive_energy_eV_per_atom": 3.74, "band_gap_eV": 0.26, "gap_is_direct": false, "least_direct_gap_eV": 0.51, "density_g_per_cm3": 3.64, "volume_Å3_per_atom": 21.68, "magnetic_order": "none", "dimensions_of_bonding": 3, "is_polar": false, "nearest_neighbours_Å": {"P–P": 2.23, "Pd–P": 2.39, "Sr–Pd": 3.08}, "neighbours": {"Sr": "2 Pd at 3.08 Å and 10 P (4 at 3.12, 2 at 3.81 and 4 at 3.83 Å) [4 more P at 3.97 Å]", "Pd": "4 P at 2.39 Å and 2 Sr at 3.08 Å [PdP₄ square, angles 83 to 97°]", "P1": "3 P (2 at 2.23 and 1 at 2.24 Å) and 1 Sr at 3.81 Å", "P2": "2 P at 2.23 and 2.24 Å, 1 Pd at 2.39 Å and 1 Sr at 3.12 Å"}, "lowest_mixture_of_other_formulas": [{"formula": "PdP2", "space_group": "C2/c", "share_of_atoms": 0.375, "formation_energy_eV_per_atom": -0.497, "structure_is_from": "the Materials Project"}, {"formula": "SrP3", "space_group": "C2/m", "share_of_atoms": 0.375, "formation_energy_eV_per_atom": -0.784, "structure_is_from": "the Materials Project"}, {"formula": "SrP7", "space_group": "P2_1/c", "share_of_atoms": 0.25, "formation_energy_eV_per_atom": -0.425, "structure_is_by_analogy": true}], "energy_above_that_mixture_meV_per_atom": 120}, "structure": {"cell": {"a": 8.29, "b": 8.057, "c": 6.165, "beta": 122.62}, "sites": [["Sr", "2a", 0, 0, 0], ["Pd", "2c", 0, 0, 0.5], ["P", "4i", 0.479, 0, 0.8045], ["P", "8j", 0.2444, 0.3031, 0.3285]], "relaxed_in": "r²SCAN", "before_relaxation": {"source": "a calculated one from the Alexandria database", "space_group": "C2/m", "cell": {"a": 8.435, "b": 8.055, "c": 6.23, "beta": 123.42}, "sites": [["Sr", "2a", 0, 0, 0], ["Pd", "2c", 0, 0, 0.5], ["P", "4i", 0.4799, 0, 0.8062], ["P", "8j", 0.2438, 0.3033, 0.329]]}}, "notes_on_the_results": {"notes": ["With a gap as narrow as this crystal's, r²SCAN can put the wrong valley lowest, as it does in Ge.", "Through its 10 P, Sr shares edges with 4 Sr and 2 Pd, and corners with 4 Pd. Through its 4 P, Pd shares edges with 2 Sr, and corners with 4 Sr.", "No moments survive from a start with parallel spins.", "The band gap is indirect, from the zone-boundary point k = (0, 1, 0) to a point near k = (0, 0.61, 0.5). The least direct gap lies at a point near k = (0, 0.67, 0.5). Here k is in the reciprocal axes of the conventional cell.", "In r²SCAN, a gap as narrow as this crystal's is often half the real one, or less."]}, "run_times": {"relaxation_and_ground_state": ["The learned potential PET-MAD, first guess at the structure, which DFT may not use (8 atoms): 10 s on 4 vCPUs (AMD EPYC).", "r²SCAN single point, 3 runs (8 atoms): from 11 s (60 k-points, spin-polarised) to 13 s (252 k-points) on 4 vCPUs (AMD EPYC), summing to 36 s.", "r²SCAN relaxation (8 atoms, 100 k-points, 7 steps): 9 s on 16 vCPUs (AMD EPYC).", "r²SCAN single point with band energies (8 atoms, 144 k-points, bands at 214 k-points): 9 s on 16 vCPUs (AMD EPYC).", "r²SCAN single point with band energies, 2 runs (8 atoms, 144 k-points): 10 s (bands at 30 k-points) and 11 s (bands at 45 k-points) on 4 vCPUs (AMD EPYC).", "Together these used 9.3 vCPU-minutes."]}}